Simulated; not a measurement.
{"formula": "BaHo2CuO5", "space_group": "Pnma", "property": "electric field gradients and quadrupole couplings", "method": {"name": "r²SCAN+U (U = 3 eV on Cu)", "program": "our DFT code", "known_error": "In our tests on 74 crystals, none a known magnet or with a U, 83 quadrupole couplings lay typically 10% from the measured ones, but small ones can be far off, and in four salts with nearly degenerate d orbitals Fe's Mössbauer splittings were mostly 1.6 to 3 times too large."}, "notes": ["The gradients are for atoms at rest. Vzz is the tensor's principal value of largest size. A coupling is the size of eQVzz/h, for the isotope's tabulated quadrupole moment Q (Stone, IAEA, INDC(NDS)-0833, 2021). A site's number counts its element's sites in the structure's order.", "The gradients are those of the magnetic state, whose order, uneven filling of the orbitals or slight distortion can give a site a gradient or an asymmetry that the structure's symmetry forbids. Where it makes a site's atoms differ, the largest is given. An NQR line leaves out the hyperfine field of that order, which would split it.", "Any hyperfine field from the 4f moments of Ho is left out.", "The remaining notes are on the crystal's structure and ground state.", "Ho is calculated as trivalent, with its 4f electrons held in the core, so their moment and levels are left out. Its PAW file is pslibrary's, regenerated with an added f projector that was set by agreement with VASP.", "In our tests on ten oxides and oxychlorides of divalent Cu, the gap in r²SCAN with a U missed measured ones by 0.4 eV on average, and was from 1.0 too narrow to 0.4 too wide.", "r²SCAN+U can choose the wrong magnetic order, or give one to a crystal that really has none."], "caution": "The crystal's structure or ground state is in some doubt; see the notes after the results.", "values": {"sites": {"Ba": {"Vzz_1e21_V_per_m2": 11.5, "asymmetry": 0.06, "isotope": "137Ba", "quadrupole_coupling_size_MHz": 65.5, "highest_NQR_line_MHz": 32.8}, "Ho1": {"Vzz_1e21_V_per_m2": null}, "Ho2": {"Vzz_1e21_V_per_m2": null}, "Cu": {"Vzz_1e21_V_per_m2": -13.5, "asymmetry": 0.02, "Vzz_axis": "at 82° to its shortest bond (to O)", "isotope": "63Cu", "quadrupole_coupling_size_MHz": 72.1, "highest_NQR_line_MHz": 36.0}, "O1": {"Vzz_1e21_V_per_m2": 1.97, "asymmetry": 0.26, "isotope": "17O", "quadrupole_coupling_size_MHz": 1.22, "highest_NQR_line_MHz": 0.361}, "O2": {"Vzz_1e21_V_per_m2": 4.79, "asymmetry": 0.35, "isotope": "17O", "quadrupole_coupling_size_MHz": 2.96, "highest_NQR_line_MHz": 0.869}, "O3": {"Vzz_1e21_V_per_m2": 4.78, "asymmetry": 0.28, "isotope": "17O", "quadrupole_coupling_size_MHz": 2.96, "highest_NQR_line_MHz": 0.873}}}, "structure": {"cell": {"a": 12.109, "b": 5.638, "c": 7.105}, "sites": [["Ba", "4c", 0.0954, 0.25, 0.0698], ["Ho", "4c", 0.2119, 0.25, 0.616], ["Ho", "4c", 0.426, 0.25, 0.8972], ["Cu", "4c", 0.3399, 0.25, 0.286], ["O", "4c", 0.3995, 0.25, 0.5827], ["O", "8d", 0.0677, 0.5059, 0.6635], ["O", "8d", 0.2275, 0.0037, 0.3569]], "relaxed_in": "r²SCAN+U (U = 3 eV on Cu)", "starting_structure": "a measured one from the Crystallography Open Database"}, "ground_state": {"method": "r²SCAN+U", "program": "our DFT code", "energy_above_hull_meV_per_atom": 0, "magnetic_order_without_4f_moments": "antiferromagnetic"}, "notes_on_the_results": {"notes": ["In 10²¹ V/m², Vzz comes out as −7.83 (asymmetry 0.41) at Ho1 and −9.63 (asymmetry 0.01) at Ho2. That isn't given as a value, since the 4f electrons are frozen as a round shell, which leaves out their own gradient.", "Among the atoms of Cu, Vzz lies along 2 different directions.", "By Löwdin's projections, Cu's d orbitals hold 9.31 electrons, and dxy + dx²−y² − (dxz + dyz)/2 − dz² is −0.56, with z along the axis of Vzz. These counts move charge from anions to cations, so they compare only between sites with like neighbours, and to about 0.03 electron. A positive imbalance makes Vzz more positive, but uneven p orbitals, which aren't counted, often outweigh it.", "The remaining notes are on the crystal's structure and ground state.", "The electrons with a U may settle in several states, and this is the lowest that a search found in this cell."]}, "run_times": {"this_property": ["Our DFT code, r²SCAN+U single point with electric field gradients (72 atoms, 48 k-points, spin-polarised): 5.5 min on 16 vCPUs (AMD EPYC).", "Our DFT code, r²SCAN+U single point (72 atoms, 48 k-points, spin-polarised): 7.3 min on 16 vCPUs (AMD EPYC).", "Together these used 3.4 vCPU-hours."]}}